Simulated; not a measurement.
{"formula": "Y3Se2S2", "space_group": "C2/m", "property": "relaxed structure and formation energy", "method": {"name": "r²SCAN+rVV10", "program": "dft"}, "notes": ["A learned potential took the relaxation's first steps, and DFT finished it. No distortion of lower symmetry was looked for, except any that an order of spins or orbitals brings, so the crystal may be unstable against one.", "The hull is built from a list of measured and predicted phases of these elements, in the same method. Most of those were relaxed by a learned potential and then loosely by DFT, which in a few left the potential's cell as it was.", "In our tests the cohesive energies of 22 transition metals missed by 0.4 eV per atom on average, and a compound carries its elements' errors in proportion.", "The states at the Fermi level are averaged over about 0.1 eV.", "A label such as Y1 counts that element's sites, in the structure's order.", "The formation energy is relative to hcp Y (ferromagnetic in r²SCAN+rVV10, unlike the real metal; the moments lower that metal by about 40 meV per Y atom), trigonal Se and orthorhombic S₈."], "structure": {"cell": {"a": 13.358, "b": 4.021, "c": 6.905, "beta": 103.58}, "sites": [["Y", "2a", 0, 0, 0], ["Y", "4i", 0.2444, 0, 0.7376], ["Se", "4i", 0.3803, 0, 0.1368], ["S", "4i", 0.1367, 0, 0.3571]], "relaxed_in": "r²SCAN+rVV10", "before_relaxation": {"source": "a calculated one from the Alexandria database", "space_group": "C2/m", "cell": {"a": 13.464, "b": 4.053, "c": 6.953, "beta": 103.71}, "sites": [["Y", "2a", 0, 0, 0], ["Y", "4i", 0.2456, 0, 0.7379], ["Se", "4i", 0.3808, 0, 0.1378], ["S", "4i", 0.1376, 0, 0.3565]]}}, "values": {"formation_energy_eV_per_atom": -2.286, "energy_above_hull_meV_per_atom": 14, "cohesive_energy_eV_per_atom": 5.8, "band_gap_eV": 0.0, "states_at_fermi_level_per_eV_per_atom": 0.29, "unenhanced_sommerfeld_coefficient_mJ_per_K2_per_mol_of_atoms": 0.68, "density_g_per_cm3": 4.5, "volume_Å3_per_atom": 25.76, "magnetic_order": "none", "dimensions_of_bonding": 3, "is_polar": false, "nearest_neighbours_Å": {"Y–S": 2.68, "Y–Se": 2.86}, "neighbours": {"Y1": "2 S at 2.70 Å and 4 Se at 2.86 Å [YS₂Se₄ octahedron]", "Y2": "3 S (1 at 2.68 and 2 at 2.73 Å) and 3 Se (2 at 2.87 and 1 at 2.92 Å) [YS₃Se₃ octahedron, angles 88 to 95°]", "Se": "5 Y (2 at 2.86, 2 at 2.87 and 1 at 2.92 Å)", "S": "4 Y (1 at 2.68, 1 at 2.70 and 2 at 2.73 Å)"}, "shortest_distances_of_other_pairs_Å": {"Y–Y": 3.88}, "lowest_mixture_of_other_formulas": [{"formula": "Y5Se5S2", "space_group": "C2/m", "share_of_atoms": 0.686, "formation_energy_eV_per_atom": -2.256, "structure_is_from": "Alexandria"}, {"formula": "Y5S6", "space_group": "C2/m", "share_of_atoms": 0.314, "formation_energy_eV_per_atom": -2.397, "structure_is_from": "Alexandria"}], "energy_above_that_mixture_meV_per_atom": 14}, "notes_on_the_results": {"notes": ["Through its 4 Se and 2 S, Y1 shares edges with 8 Y, and corners with 6 Y (Y–S/Se–Y 170 to 178°). Through its 3 Se and 3 S, Y2 shares edges with 9 Y, and corners with 3 Y (Y–S/Se–Y 170 to 178°).", "Another structure of this formula, one from Alexandria in space group C2/m too but with its atoms arranged differently, lies 12 meV per atom below the crystal. That structure has a formation energy of −2.298 eV per atom and 25.1 Å³ per atom, and is listed with 7 atoms in its primitive cell. On its own mesh of k-points, that structure's gap is zero in r²SCAN+rVV10.", "No lower state came from starting with parallel spins."], "on_the_method": {"known_error": "On compounds with a large volume per atom in our tests, it missed measured formation enthalpies by 0.06 eV per atom and volumes by 1.7% on average. Its competing phases and elements may have used any of our builds. Put on one zero, their energies agreed within 0.13 meV per atom in nine of ten, but about one magnetic run in fifty ended in another state."}}, "run_times": {"relaxation_and_ground_state": ["The learned potential PET-MAD, first guess at the structure, which DFT may not use (7 atoms): 12 s on 4 vCPUs (AMD EPYC).", "r²SCAN+rVV10 single point, 2 runs (7 atoms): 8 s (200 k-points, light settings) and 11 s (72 k-points, spin-polarised) on 4 vCPUs (AMD EPYC).", "r²SCAN+rVV10 single point, 3 runs (7 atoms): from 7 s to 9 s (both of those: 200 k-points, spin-polarised, light settings) on 16 vCPUs (AMD EPYC), summing to 24 s.", "r²SCAN+rVV10 relaxation (7 atoms, 225 k-points, 5 steps): 10 s on 16 vCPUs (AMD EPYC).", "r²SCAN+rVV10 single point with band energies (7 atoms, 240 k-points, bands at 366 k-points): 9 s on 16 vCPUs (AMD EPYC).", "Together these used 14 vCPU-minutes."]}}